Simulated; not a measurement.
{"series": "Capture at the levels of S_Si–v_Si in silicon", "what_changes": "the charge", "about": "These values are gathered from the members' own records, and the series may have further members that aren't given here. A pair of members is compared in the methods that have both. The methods disagree on it if two put it in opposite orders, each by more than any stated margin, and it's otherwise too close to tell if one is within that margin. Signs are counted likewise. A percentage is null where the mean size is within the margin. Agreement between methods doesn't show that they're right.", "quantities": [{"quantity": "the level above the valence band, in eV", "methods_and_checks": ["DFT, in supercells of 120 to 224 sites, with the screened hybrid HSE06, r²SCAN with 1/ε∞ of exact exchange (DD-r²SCAN), the middle-range hybrid HISS and plain r²SCAN. Each has its own band edges and its own curves, along the line between the two charges' minima. A small v is a vacancy. HSE06's levels passed their lab check, missing 55 measured ones, mostly in Si, Ge and GaN, by 0.13 eV on average (10% of the gap), while HISS's and r²SCAN's failed it. HSE06's differences within a host missed by 0.14 eV, nearly their own mean size, its only three in oxides were about 0.4 eV too shallow, and no gate oxide or silicon nitride was checked."], "members": [{"member": "(+1/0)", "note": "Its own record has further notes.", "HSE06": 0.57, "DD-r²SCAN": 0.6, "HISS": 0.91, "r²SCAN": 0.37}, {"member": "(0/-1)", "note": "Its own record has further notes. It's outside the gap in r²SCAN.", "HSE06": 1.05, "DD-r²SCAN": 0.99, "HISS": 1.21, "r²SCAN": 0.79}], "agreement": {"margin": 0.03, "all methods": {"on_each_member's_sign": {"agree": 2, "disagree": 0}, "on_each_pair's_order": {"agree": 1, "disagree": 0}}, "DD-r²SCAN against HSE06": {"on_each_member's_sign": {"agree": 2, "disagree": 0}, "on_each_pair's_order": {"agree": 1, "disagree": 0}, "mean_difference": -0.015, "mean_absolute_difference_as_percent_of_the_mean_size": 5.6, "mean_absolute_difference_in_changes_between_members_as_percent_of_their_mean_size": 18.8}, "HISS against HSE06": {"on_each_member's_sign": {"agree": 2, "disagree": 0}, "on_each_pair's_order": {"agree": 1, "disagree": 0}, "mean_difference": 0.25, "mean_absolute_difference_as_percent_of_the_mean_size": 30.9, "mean_absolute_difference_in_changes_between_members_as_percent_of_their_mean_size": 37.5}, "r²SCAN against HSE06": {"on_each_member's_sign": {"agree": 2, "disagree": 0}, "on_each_pair's_order": {"agree": 1, "disagree": 0}, "mean_difference": -0.23, "mean_absolute_difference_as_percent_of_the_mean_size": 28.4, "mean_absolute_difference_in_changes_between_members_as_percent_of_their_mean_size": 12.5}}}, {"quantity": "the mean of the two charges' relaxation energies, in eV", "methods_and_checks": ["DFT, in supercells of 120 to 224 sites, with the screened hybrid HSE06, r²SCAN with 1/ε∞ of exact exchange (DD-r²SCAN), the middle-range hybrid HISS and plain r²SCAN. Each has its own band edges and its own curves, along the line between the two charges' minima. A small v is a vacancy. These missed their lab check: 20 in HSE06, mostly in GaN, were too large by 0.17 eV on average (53% of their mean), as an offset and not a factor, though changes within a host were good to 28%."], "members": [{"member": "(+1/0)", "note": "Its own record has further notes.", "HSE06": 0.28, "DD-r²SCAN": 0.28, "HISS": 0.33, "r²SCAN": 0.23}, {"member": "(0/-1)", "note": "Its own record has further notes.", "HSE06": 0.2, "DD-r²SCAN": 0.2, "HISS": 0.23, "r²SCAN": 0.15}], "agreement": {"margin": 0.03, "all methods": {"on_each_member's_sign": {"agree": 2, "disagree": 0}, "on_each_pair's_order": {"agree": 1, "disagree": 0}}, "DD-r²SCAN against HSE06": {"on_each_member's_sign": {"agree": 2, "disagree": 0}, "on_each_pair's_order": {"agree": 1, "disagree": 0}, "mean_difference": 0.0, "mean_absolute_difference_as_percent_of_the_mean_size": 0.0, "mean_absolute_difference_in_changes_between_members_as_percent_of_their_mean_size": 0.0}, "HISS against HSE06": {"on_each_member's_sign": {"agree": 2, "disagree": 0}, "on_each_pair's_order": {"agree": 1, "disagree": 0}, "mean_difference": 0.04, "mean_absolute_difference_as_percent_of_the_mean_size": 16.7, "mean_absolute_difference_in_changes_between_members_as_percent_of_their_mean_size": 25.0}, "r²SCAN against HSE06": {"on_each_member's_sign": {"agree": 2, "disagree": 0}, "on_each_pair's_order": {"agree": 1, "disagree": 0}, "mean_difference": -0.05, "mean_absolute_difference_as_percent_of_the_mean_size": 20.8, "mean_absolute_difference_in_changes_between_members_as_percent_of_their_mean_size": 0.0}}}, {"quantity": "the classical barrier to capturing an electron, in eV, where the level is in the gap and the curves give one under 2.5", "methods_and_checks": ["DFT, in supercells of 120 to 224 sites, with the screened hybrid HSE06, r²SCAN with 1/ε∞ of exact exchange (DD-r²SCAN), the middle-range hybrid HISS and plain r²SCAN. Each has its own band edges and its own curves, along the line between the two charges' minima. A small v is a vacancy. These missed their lab check: half of 16 in HSE06 were 0.12 to 2.3 eV where the measured activation energy is under 0.09, so a high one doesn't show that the real capture is slow."], "members": [{"member": "(+1/0)", "note": "Its own record has further notes. HSE06's is not found, as the level stops moving. r²SCAN's rests on an extended curve.", "r²SCAN": 0.05}, {"member": "(0/-1)", "note": "Its own record has further notes.", "HSE06": 0.02, "DD-r²SCAN": 0.0, "HISS": 0.0}]}]}